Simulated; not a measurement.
{"material": "amorphous SiO₂", "defect": "interstitial Co", "method": "These results are calculated by density functional theory, in the hybrid HSE06 unless a key names another functional. The film is modelled by 6 periodic cells, with no surface, which were chosen from 12 for a low energy, a wide gap and few dangling bonds. First the learned potential PET-MAD-S 1.6 quenched them from the melt at about 80 K/ps, with springs to keep hot anions from pairing. r²SCAN then aged each by keeping whichever of over 100 local disturbances lowered it, and r²SCAN+rVV10 relaxed it to zero stress. Plain r²SCAN then relaxed its atoms once more. Each site is a random hollow of a cell. The film only relaxes about the defect, and isn't melted or annealed with it, so an impurity that was there during growth may be bonded otherwise. The search can move the defect by a bond or more, and to another place at each charge. Our plane-wave PAW DFT code relaxed each charge at fixed volume and spin, first in r²SCAN (500 eV) from distorted starts and from the neighbouring charges' structures, and then in HSE06 (450 eV) from the best of those, at the k-point (¼, ¼, ¼), with Γ too for the band edges. Spin–orbit coupling and zero-point motion are left out. Charged cells have Kumagai and Oba's correction, and vertical levels that of Gake et al., both in our own code, with the film's dielectric constants from perturbation theory in r²SCAN, at Γ in one to three of its cells.", "known_error": "In our tests, mostly on vacancies, H and main-group guests in oxides and nitrides, a site's thermodynamic level in HSE06 moved by 0.05 eV in VASP at the same structures (root mean square), by 0.2 in a cell four times as large, and by 0.2 with 60% more starts, which moved a mean of six sites by 0.1. Most hardly moved, and a few by 1 eV or more. Those starts moved HSE06's vertical levels by 0.4 eV, and formation energies in both HSE06 and r²SCAN by 0.2, apart from two sites in Si₃N₄. Where we compared them, HSE06's gaps of such cells lay from about 1.5 eV under measured ones (SiO₂ and AlN) to about 1 over (Nb₂O₅), so whether a level near an edge is in a real film's gap isn't settled.", "check_against_measurements": "In HSE06, eleven vertical levels in amorphous oxides were 0.9 eV from measured absorption, photoemission and detrapping energies (root mean square), which misses our bar of 0.6, though an absorption also has the attraction that these leave out. The error in a change was 1.2 eV, against 2.1 for predicting none. HSE06's thermodynamic levels in two silicate glasses failed against redox potentials in melts: under 80% of pairs were in order, and changes were worse than predicting none. A melt compensates each charge and these cells don't, and the errors follow the defect's charge, by about 1 eV for each unit.", "warnings": ["Some of these results are doubtful; see the notes after them."], "definitions": "A level is the Fermi level at which two relaxed charges are equal in energy, whatever barrier lies between them. A vertical level keeps the atoms of its first charge, and has no attraction between electron and hole. Each method's edges are its own highest filled and lowest empty levels of the same cell with nothing added. They can be tail states, and they and the film's own traps can lie on the miscoordinated atoms that a fast quench leaves. U is the level at which a charge gains an electron less that at which it loses one. It is given only at sites where every carrier is on or beside the defect, and the spin on the Co changes in both steps with no bond between anions made or broken, so its mean needn't be the difference of the mean levels. A carrier counts as spread if under about half of it lies in a sphere of 15 atoms' volume. So small a cell can't hold a shallow, hydrogen-like state. A state with no unpaired electron is spin-restricted. Each method has its own state of each charge, which is the lowest that it found, except that one with a spread carrier has to be 0.7 eV lower to count, and one with a carrier trapped elsewhere 0.5 eV. Charges that weren't tried can be lower, as the film itself can trap further carriers. A bond is any contact within 0.45 Å of the covalent radii's sum that no third atom bridges at over 80°. Formation energies have the Fermi level at the method's own valence edge, and exchange atoms with fcc Co. They leave out what the glass itself gained, where undoing the defect shows a gain. If the Co held all the change, its formal valence would be the charge. An atom's spin or share is that in its Voronoi cell.", "charges_tried": ["+2", "+1", "0"], "charges_left_out_as_too_large_for_the_cell": ["+4", "+3"], "site": "2 of 6", "place_angstrom": [2.27, 10.28, 3.43], "the_host_cells_atoms_by_number_of_bonds_in_r2scan": {"O": {"2": 72}, "Si": {"4": 36}}, "structure_before_relaxing_made_from_the_r2scan_host": {"lattice_angstrom": [[11.727, 0.015, -0.007], [0.015, 11.403, 0.171], [-0.007, 0.171, 11.573]], "positions_angstrom": {"O1": [3.82, 2.45, 1.67], "O2": [4.86, 1.62, 11.24], "O3": [5.85, 9.45, 1.54], "O4": [7.17, 10.68, 3.38], "O5": [0.85, 3.22, 7.81], "O6": [8.36, 8.76, 2.03], "O7": [6.43, 3.31, 5.99], "O8": [9.11, 4.17, 11.43], "O9": [11.18, 3.27, 10.03], "O10": [3.22, 9.47, 1.35], "O11": [8.32, 3.77, 4.19], "O12": [1.16, 5.36, 11.24], "O13": [7.91, 1.78, 7.53], "O14": [8.79, 6.46, 0.84], "O15": [11.63, 5.28, 2.88], "O16": [5.78, 6.83, 11.23], "O17": [3.09, 5.37, 9.44], "O18": [7.32, 2.04, 10.7], "O19": [3.64, 5.29, 0.4], "O20": [8.17, 5.28, 6.36], "O21": [9.35, 11.15, 6.89], "O22": [2.46, 0.52, 0.26], "O23": [4.16, 6.84, 4.23], "O24": [1.59, 3.27, 2.78], "O25": [9.71, 1.6, 11.51], "O26": [4.35, 0.02, 2.32], "O27": [10.11, 4.2, 7.78], "O28": [1.82, 3.36, 5.32], "O29": [9.74, 2.1, 5.67], "O30": [3.39, 2.97, 7.4], "O31": [10.5, 1.63, 8.13], "O32": [2.71, 7.66, 7.98], "O33": [7.91, 6.12, 9.99], "O34": [2.26, 5.29, 6.94], "O35": [10.15, 9.5, 11.03], "O36": [11.37, 3.28, 1.02], "O37": [10.45, 6.17, 10.46], "O38": [9.48, 6.71, 3.33], "O39": [6.07, 1.78, 3.05], "O40": [0.41, 8.67, 6.94], "O41": [2.91, 10.07, 10.35], "O42": [8.49, 11.21, 10.05], "O43": [2.39, 10.21, 7.74], "O44": [5.48, 5.63, 2.1], "O45": [10.49, 5.0, 5.21], "O46": [3.56, 0.79, 8.89], "O47": [9.61, 8.83, 5.98], "O48": [8.69, 1.38, 3.32], "O49": [3.83, 4.37, 3.79], "O50": [10.86, 8.05, 1.54], "O51": [5.88, 4.16, 11.47], "O52": [2.65, 8.63, 5.55], "O53": [0.72, 6.24, 8.84], "O54": [0.58, 7.9, 10.9], "O55": [0.8, 9.96, 0.5], "O56": [4.88, 9.89, 8.46], "O57": [7.2, 9.56, 7.13], "O58": [11.51, 7.32, 4.8], "O59": [6.25, 5.4, 4.52], "O60": [7.83, 11.16, 0.94], "O61": [7.63, 8.71, 10.56], "O62": [7.03, 0.81, 5.27], "O63": [10.34, 6.71, 7.13], "O64": [10.8, 2.86, 3.47], "O65": [5.33, 1.24, 7.14], "O66": [3.54, 1.84, 4.09], "O67": [5.32, 2.93, 9.14], "O68": [4.46, 9.29, 3.81], "O69": [5.12, 8.33, 6.26], "O70": [9.31, 9.15, 8.58], "O71": [6.15, 7.63, 8.66], "O72": [2.7, 3.19, 10.94], "Si73": [8.33, 0.85, 11.11], "Si74": [0.28, 6.41, 10.38], "Si75": [0.06, 3.68, 2.53], "Si76": [5.88, 2.74, 10.65], "Si77": [4.47, 9.85, 2.3], "Si78": [10.8, 6.07, 4.03], "Si79": [5.82, 8.86, 7.63], "Si80": [11.47, 8.79, 0.22], "Si81": [9.37, 1.3, 7.03], "Si82": [6.67, 1.8, 6.49], "Si83": [3.46, 10.57, 8.91], "Si84": [10.33, 3.1, 11.4], "Si85": [8.88, 9.63, 10.06], "Si86": [6.84, 7.34, 10.1], "Si87": [11.11, 3.1, 8.43], "Si88": [3.4, 1.83, 0.23], "Si89": [8.82, 9.66, 7.13], "Si90": [2.02, 8.8, 7.04], "Si91": [7.33, 9.98, 1.93], "Si92": [4.92, 5.55, 3.63], "Si93": [2.36, 10.31, 0.25], "Si94": [4.12, 8.26, 4.99], "Si95": [10.93, 7.91, 6.2], "Si96": [4.49, 1.52, 2.82], "Si97": [7.23, 0.81, 3.68], "Si98": [7.3, 4.45, 5.26], "Si99": [9.41, 2.56, 4.17], "Si100": [9.04, 5.75, 11.09], "Si101": [2.69, 3.24, 3.97], "Si102": [2.24, 6.15, 8.3], "Si103": [2.64, 4.81, 10.9], "Si104": [4.38, 2.0, 8.19], "Si105": [9.36, 7.51, 1.93], "Si106": [5.25, 5.38, 0.51], "Si107": [9.77, 5.28, 6.65], "Si108": [2.07, 3.68, 6.87], "Co109": [2.27, 10.28, 3.43]}}, "gap_in_hse06_ev": 7.51, "gap_in_r2scan_ev": 6.36, "levels": [{"charges": "+2/+1", "above_valence_edge_in_hse06_ev": 2.64, "below_conduction_edge_in_hse06_ev": 4.87, "above_valence_edge_in_r2scan_ev": 1.57}, {"charges": "+1/0", "above_valence_edge_in_hse06_ev": 5.53, "below_conduction_edge_in_hse06_ev": 1.98, "above_valence_edge_in_r2scan_ev": 4.68}], "vertical_levels": [{"from_charge": "+2", "to_charge": "+1", "above_valence_edge_in_hse06_ev": 3.77, "below_conduction_edge_in_hse06_ev": 3.74}, {"from_charge": "+1", "to_charge": "+2", "above_valence_edge_in_hse06_ev": 1.53, "below_conduction_edge_in_hse06_ev": 5.98}, {"from_charge": "0", "to_charge": "+1", "above_valence_edge_in_hse06_ev": 2.61, "below_conduction_edge_in_hse06_ev": 4.9}], "u_by_charge_in_hse06_ev": {"+1": 2.89}, "states_in_hse06": [{"charge": "+2", "unpaired_electrons": 3, "carriers": "on or beside the defect", "lowest_of_the_charges_tried_at_fermi_levels": "below 2.64 eV", "formation_energy_in_r2scan_ev": -1.98, "correction_included_in_hse06_ev": 2.03, "bonds_of_the_added_Co": "O at 2.03, O at 2.05, O at 2.11, O at 2.24 Å", "atoms_with_most_spin": [{"atom": "Co109", "spin": 2.79}], "unpaired_electrons_tried_in_either_method": [1, 3], "starts": {"HSE06": 1, "r²SCAN": 17}, "largest_force_ev_per_angstrom": 0.028, "relaxed_positions_of_atoms_that_moved_over_0.15_angstrom": {"O1": [3.6, 2.19, 1.82], "O3": [5.79, 9.6, 1.5], "O5": [0.78, 3.36, 7.67], "O21": [9.37, 11.13, 6.73], "O23": [3.87, 6.56, 4.44], "O24": [1.46, 3.19, 2.84], "O26": [4.04, -0.23, 2.74], "O28": [1.94, 3.87, 5.25], "O29": [9.63, 2.13, 5.57], "O31": [10.57, 1.61, 7.95], "O32": [2.8, 7.73, 8.1], "O34": [2.28, 5.46, 7.0], "O38": [9.58, 6.87, 3.41], "O39": [5.85, 1.6, 3.11], "O43": [2.5, 10.25, 7.61], "O44": [5.45, 5.79, 2.11], "O48": [8.49, 1.45, 3.25], "O49": [3.83, 4.27, 3.52], "O52": [2.61, 8.35, 5.59], "O57": [7.26, 9.47, 7.0], "O58": [11.77, 7.08, 4.92], "O64": [10.62, 2.9, 3.34], "O66": [3.37, 1.83, 4.26], "O68": [4.47, 8.83, 3.63], "Si96": [4.27, 1.31, 3.0], "Si99": [9.25, 2.6, 4.08], "Si102": [2.28, 6.25, 8.46], "Co109": [1.97, 6.26, 5.16]}}, {"charge": "+1", "unpaired_electrons": 2, "carriers": "on or beside the defect", "lowest_of_the_charges_tried_at_fermi_levels": "above 2.64 eV and below 5.53 eV", "formation_energy_in_r2scan_ev": -0.41, "correction_included_in_hse06_ev": 0.58, "bonds_of_the_added_Co": "O at 2.12, O at 2.20, O at 2.23, O at 2.23 Å", "atoms_with_most_spin": [{"atom": "Co109", "spin": 1.95}], "other_minima": [{"uncorrected_energy_over_this_in_hse06_ev": 0.1, "unpaired_electrons": 2}, {"uncorrected_energy_over_this_in_hse06_ev": 0.34, "unpaired_electrons": 2}], "unpaired_electrons_tried_in_either_method": [0, 2, 4], "starts": {"HSE06": 3, "r²SCAN": 20}, "largest_force_ev_per_angstrom": 0.025, "relaxed_positions_of_atoms_that_moved_over_0.15_angstrom": {"O1": [3.72, 2.32, 1.73], "O23": [3.99, 6.66, 4.41], "O26": [4.19, -0.12, 2.52], "O39": [5.95, 1.68, 3.08], "O68": [4.52, 9.0, 3.68], "Si96": [4.38, 1.4, 2.89], "Co109": [1.88, 6.52, 5.09]}}, {"charge": "0", "unpaired_electrons": 3, "carriers": "on or beside the defect", "lowest_of_the_charges_tried_at_fermi_levels": "above 5.53 eV", "formation_energy_in_r2scan_ev": 4.26, "bonds_of_the_added_Co": "none", "atoms_with_most_spin": [{"atom": "Co109", "spin": 3.02}], "other_minima": [{"uncorrected_energy_over_this_in_hse06_ev": 0.21, "unpaired_electrons": 3}, {"uncorrected_energy_over_this_in_hse06_ev": 0.25, "unpaired_electrons": 1}], "unpaired_electrons_tried_in_either_method": [1, 3], "starts": {"HSE06": 3, "r²SCAN": 27}, "largest_force_ev_per_angstrom": 0.009, "relaxed_positions_of_atoms_that_moved_over_0.15_angstrom": {"Co109": [0.43, 10.97, 3.95]}}], "notes_on_the_results": {"warnings": ["HSE06 often shares a hole between two O in silica, as at five of our six sites of Al there, where spin resonance finds it on one."]}}